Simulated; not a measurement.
{"formula": "Gd2Ti2O7", "space_group": "Fd-3m", "property": "infrared spectrum", "method": {"name": "PBEsol, from the harmonic vibrations at Γ and the Born charges", "program": "dft", "known_error": "In our tests of r²SCAN on 200 measured infrared and Raman lines of 41 crystals, half of the frequencies were within 1.6% and nine in ten within 7%, soft ones worst, but no intensity was compared with a measurement; none of those tests was in PBEsol."}, "notes": ["By symmetry, the optical modes are A1g + Eg + 4T2g, seen in Raman spectra alone; 7T1u, seen in infrared spectra alone; and 3A2u + 3Eu + 2T1g + 4T2u, seen in neither.", "The magnetic order has less symmetry than the atoms, and the modes are averaged over its domains, so any splitting that it causes is left out.", "The remaining notes are on the crystal's structure and ground state.", "In a wide-gap oxide of Ti, V, Nb, Ta, Mo or W, the gap in r²SCAN is typically 0 to 15% below the measured edge of absorption, by our tests.", "r²SCAN can choose the wrong magnetic order, or give one to a crystal that really has none."], "caution": "Some of these results are doubtful; see the notes after them.", "structure": {"origin_choice": 2, "cell": {"a": 10.178}, "sites": [["Gd", "16c", 0, 0, 0], ["Ti", "16d", 0.5, 0.5, 0.5], ["O", "8a", 0.125, 0.125, 0.125], ["O", "48f", 0.4225, 0.125, 0.125]], "relaxed_in": "r²SCAN", "starting_structure": "a calculated one from the Materials Project"}, "values": {"infrared_active_lines": 7, "strongest_line_cm-1": 159, "its_intensity_km_per_mol": 4931, "total_intensity_km_per_mol": 19823, "highest_polar_longitudinal_frequency_cm-1": 687, "lines": [{"frequency_cm-1": -14, "symmetry": "T2u", "relative_intensity": null, "raman_active": false, "kinetic_energy": "Ti 59%, Gd 41%"}, {"frequency_cm-1": 37, "symmetry": "T1u", "relative_intensity": 90, "raman_active": false, "kinetic_energy": "Ti 84%"}, {"frequency_cm-1": 103, "symmetry": "T1u", "relative_intensity": 86, "raman_active": false, "kinetic_energy": "Gd 70%, O 30%"}, {"frequency_cm-1": 159, "symmetry": "T1u", "relative_intensity": 100, "raman_active": false, "kinetic_energy": "O 58%, Gd 37%"}, {"frequency_cm-1": 229, "symmetry": "T1u", "relative_intensity": 14, "raman_active": false, "kinetic_energy": "O 92%"}, {"frequency_cm-1": 353, "symmetry": "T1u", "relative_intensity": 93, "raman_active": false, "kinetic_energy": "Ti 63%, O 36%", "motion": "stretches Ti–O"}, {"frequency_cm-1": 419, "symmetry": "T1u", "relative_intensity": 12, "raman_active": false, "kinetic_energy": "O 90%"}, {"frequency_cm-1": 508, "symmetry": "T1u", "relative_intensity": 7, "raman_active": false, "kinetic_energy": "O 70%, Ti 28%", "motion": "stretches Ti–O"}, {"frequency_cm-1": 757, "symmetry": "T2g", "relative_intensity": null, "raman_active": true, "kinetic_energy": "O 100%", "motion": "stretches Ti–O"}], "all_absorbing_lines_cm-1": [37, 103, 159, 229, 353, 419, 508], "their_relative_intensities": [90, 86, 100, 14, 93, 12, 7]}, "ground_state": {"method": "r²SCAN", "program": "dft", "energy_above_hull_meV_per_atom": 0, "magnetic_order": "antiferromagnetic"}, "notes_on_the_results": {"notes": ["Perturbation theory here doesn't take r²SCAN with spin, so the crystal was relaxed again in PBEsol. These results are for that crystal, and the structure that is given is the one from which it began. The new cell is 1.6% smaller, and its gap on the k-mesh is 2.74 eV.", "The second strongest line, at 353 cm⁻¹, is 93% as strong as the strongest, so a small error could make them change places.", "The Born charges, as means over directions and each element's atoms, are 4.07 for Gd, 6.65 for Ti and −3.06 for O. A flat surface's strongest phonon polariton, at which the permittivity is −1, lies at 646 cm⁻¹.", "The polar mode at 37 cm⁻¹ is so soft that a small error in the forces would move it far.", "The lines are at their harmonic, transverse frequencies, and a negative one is imaginary. Stability away from Γ wasn't calculated. Only some are described one by one, mostly the strongest. Intensities are areas, averaged over directions and for a mole of the formula as it's written. A relative one has the largest as 100, and is null where symmetry forbids the line. Only the main shares of the kinetic energy are given. A line with no motion named may still stretch bonds.", "The lowest vibration at Γ, at 14i cm⁻¹, is too near zero to tell whether the crystal would distort.", "The remaining notes are on the crystal's structure and ground state.", "Learned potentials relaxed some other structures of this formula and put them higher, and DFT didn't calculate them, so one may still be lower."]}, "run_times": {"this_property": ["PBEsol single point, 2 runs (22 atoms, spin-polarised): 35 s (4×4×4 k-mesh) and 91 s (144 k-points) on 4 vCPUs (AMD EPYC).", "PBEsol relaxation (22 atoms, 4×4×4 k-mesh, spin-polarised, 5 steps): 54 s on 16 vCPUs (AMD EPYC).", "PBEsol single point with band energies, 2 runs (22 atoms, 144 k-points, spin-polarised): 18 s (bands at 8 k-points) and 43 s (bands at 54 k-points) on 16 vCPUs (AMD EPYC).", "PBEsol DFPT Γ-point phonons, permittivity and Born charges with their ground state (22 atoms, 75 k-points, 144-point k-mesh for the field's response in a reduced basis, spin-polarised): 16 min on 16 vCPUs (AMD EPYC).", "Together these used 4.8 vCPU-hours."]}}